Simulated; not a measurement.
{"formula": "ZrAuAl", "space_group": "Pnma", "property": "electric field gradients and quadrupole couplings", "method": {"name": "r²SCAN", "program": "dft", "known_error": "These runs use the DFT code's usual PAW data, as the ground state did."}, "notes": ["The gradients are for atoms at rest. Vzz is the tensor's principal value of largest size. A coupling is the size of eQVzz/h, for the isotope's tabulated quadrupole moment Q (Stone, IAEA, INDC(NDS)-0833, 2021).", "Spin–orbit coupling is left out, which can move the gradients at and beside Au. In our tests it moved some heavy elements' by next to nothing, and Bi's in Bi₂Se₃ by over half.", "The gradients are those of the magnetic state, whose order, uneven filling of the orbitals or slight distortion can give a site a gradient or an asymmetry that the structure's symmetry forbids. Where it makes a site's atoms differ, the largest is given. An NQR line leaves out the hyperfine field of that order, which would split it."], "caution": "Some of these results are doubtful; see the notes after them.", "structure": {"cell": {"a": 6.74, "b": 4.311, "c": 7.631}, "sites": [["Zr", "4c", 0.0057, 0.25, 0.2035], ["Au", "4c", 0.2894, 0.25, 0.9098], ["Al", "4c", 0.1905, 0.25, 0.5846]], "relaxed_in": "r²SCAN", "starting_structure": "a calculated one from the Alexandria database"}, "values": {"sites": {"Zr": {"Vzz_1e21_V_per_m2": -5.56, "asymmetry": 0.08, "isotope": "91Zr", "quadrupole_coupling_size_MHz": 23.7, "highest_NQR_line_MHz": 7.09}, "Au": {"Vzz_1e21_V_per_m2": 12.6, "asymmetry": 0.27, "Vzz_axis": "at 71° to its shortest bond (to Al)", "isotope": "197Au", "quadrupole_coupling_size_MHz": 167, "highest_NQR_line_MHz": 84.4}, "Al": {"Vzz_1e21_V_per_m2": 1.92, "asymmetry": 0.06, "isotope": "27Al", "quadrupole_coupling_size_MHz": 6.81, "highest_NQR_line_MHz": 2.04}}}, "ground_state": {"method": "r²SCAN", "program": "dft", "energy_above_hull_meV_per_atom": 0, "magnetic_order": "ferromagnetic"}, "notes_on_the_results": {"notes": ["By Löwdin's projections in the DFT code, Au's d orbitals hold 9.48 electrons, and dxy + dx²−y² − (dxz + dyz)/2 − dz² is −0.03, with z along the axis of Vzz. These counts move charge from anions to cations, so they compare only between sites with like neighbours, and to about 0.03 electron. A positive imbalance makes Vzz more positive, but uneven p orbitals, which aren't counted, often outweigh it.", "The gradient at Au is less sure than the known error says. Those of linear gold(I) were 11 to 38% too small, and those of square-planar gold(III) up to 1.9 mm/s off, most of all where the measured one is near zero.", "At Zr and Al, a coarser mesh of k-points may change the gradient by up to a quarter, or by 0.04 × 10²¹ V/m² where it is small.", "The remaining notes are on the crystal's structure and ground state.", "DFT often gives a metal weak moments that the real one lacks, so this one's may not be real."]}, "run_times": {"this_property": ["r²SCAN single point with electric field gradients (12 atoms, 840 k-points, spin-polarised): 7.9 min on 4 vCPUs (Intel Xeon).", "r²SCAN single point with electric field gradients on a coarser k-mesh as a check (12 atoms, 400 k-points, spin-polarised): 91 s on 4 vCPUs (Intel Xeon).", "r²SCAN single point (12 atoms, 384 k-points, spin-polarised): 50 s on 16 vCPUs (AMD EPYC).", "Together these used 51 vCPU-minutes."]}}